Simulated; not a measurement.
{"formula": "HfTiO4", "space_group": "P1", "property": "second-order optical susceptibility", "method": {"name": "r²SCAN perturbation theory to third order, for the electrons at low frequency with the ions held", "program": "The DFT code, with our own scripts for the figures over directions", "known_error": "In our tests on 17 crystals with gaps over 1.5 eV in r²SCAN, a main entry was typically 15% from the one measured with infrared light and at worst 3 times it, in NaNO₂, and small entries were far rougher."}, "notes": ["The response has local fields but no excitons, and keeps r²SCAN's own gap, which is about 3.4 eV on its k-mesh, though a mesh can miss the band edges.", "d is half of χ⁽²⁾, in Voigt's notation with x along a, y along b and z normal to both. Symmetry, and Kleinman's at low frequency, gives the entries that aren't listed, and all change sign in the inverted crystal.", "A powder's d is Kurtz and Perry's root mean square over orientations, which ignores phase matching. The largest d is a size, without its sign.", "Miller's ratio is the powder's d over the cube of the mean linear susceptibility.", "The values leave out spin–orbit coupling.", "The remaining notes are on the crystal's structure and ground state.", "In a wide-gap oxide of Ti, V, Nb, Ta, Mo or W, the gap in r²SCAN is typically 0 to 15% below the measured edge of absorption, by our tests."], "structure": {"cell": {"a": 4.753, "b": 5.609, "c": 10.083, "alpha": 90.34, "beta": 91.18, "gamma": 90.11}, "sites": [["Hf", "1a", 0, 0, 0], ["Hf", "1a", 0.004, 0.0089, 0.4955], ["Hf", "1a", 0.0099, 0.3785, 0.7545], ["Hf", "1a", 0.5113, 0.5134, 0.4921], ["Ti", "1a", 0.0044, 0.3795, 0.2435], ["Ti", "1a", 0.5012, 0.8626, 0.7501], ["Ti", "1a", 0.5002, 0.8772, 0.2459], ["Ti", "1a", 0.5044, 0.515, 1.0023], ["O", "1a", 0.2124, 0.3056, 0.4047], ["O", "1a", 0.2282, 0.075, 0.1707], ["O", "1a", 0.2414, 0.2994, 0.9241], ["O", "1a", 0.2514, 0.0775, 0.6676], ["O", "1a", 0.2629, 0.5744, 0.1598], ["O", "1a", 0.2825, 0.5877, 0.659], ["O", "1a", 0.2755, 0.7895, 0.9046], ["O", "1a", 0.297, 0.8061, 0.4044], ["O", "1a", 0.7012, 0.8023, 0.0878], ["O", "1a", 0.7207, 0.5807, 0.8464], ["O", "1a", 0.7338, 0.7962, 0.5942], ["O", "1a", 0.7528, 0.5846, 0.327], ["O", "1a", 0.7567, 0.082, 0.3271], ["O", "1a", 0.77, 0.0725, 0.8292], ["O", "1a", 0.7727, 0.3116, 0.0832], ["O", "1a", 0.7896, 0.2965, 0.5833]], "relaxed_in": "r²SCAN", "starting_structure": "a calculated one from the Materials Project"}, "values": {"powder_d_pm_per_V": 2.22, "largest_d_with_pump_and_harmonic_polarised_alike_pm_per_V": 3.93, "light_polarised_for_that_d": "at θ = 89° from z and φ = −82° from x", "d_pm_per_V": {"d22": -3.83, "d23": -1.37, "d11": -1.08, "d13": -0.66, "d33": 0.48, "d12": 0.46, "d16": -0.38, "d31": 0.11, "d14": -0.04, "d32": 0.02}, "refractive_indices_for_light_polarised": {"at θ = 88° from z and φ = 91° from x": 2.224, "at θ = 16° from z and φ = −172° from x": 2.351, "at θ = 74° from z and φ = 0° from x": 2.369}, "miller_ratio_pm_per_V": 0.027}, "ground_state": {"method": "r²SCAN", "program": "dft", "energy_above_hull_meV_per_atom": 29, "magnetic_order": "none"}, "run_times": {"this_property": ["r²SCAN DFPT Raman tensors and χ⁽²⁾ with their ground state (24 atoms, 24 k-points, 40-point k-mesh for the density and further k-points of its own for the field's response): 4.4 min on 16 vCPUs (AMD EPYC)."]}}